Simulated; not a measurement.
{"formula": "Sc5CoZn4", "space_group": "P4/mmm", "property": "magnetocrystalline anisotropy and orbital moments", "method": {"name": "r²SCAN with spin–orbit coupling, in the projected form, by second variation, summed by tetrahedra", "program": "dft", "known_error": "On 20 ferromagnetic metals in our tests, given their measured structures and orders, it had the measured easy direction for 16 and the anisotropy constant within a factor of two for 10, but another order can reverse its sign. r²SCAN has no unique form for spins that can tilt. On 60 random magnets with small cells, in the DFT code but with smearing, older PAW data and coarser k-meshes, the spin–orbit part in its multicollinear form, which we trust less, differed from the projected form's by a median of 21%, and had the other sign for 6. In the projected form, second variation came within 10% of self-consistent runs for 56 of the 58 of those that had both."}, "notes": ["The anisotropy is for 0 K, and includes the dipolar energy. We haven't tested the orbital moments against measurements.", "An element's sites are numbered as they come in the structure.", "The remaining notes are on the crystal's structure and ground state.", "r²SCAN puts the magnetic metals Cr, Fe and Co too low in energy beside many of their compounds, so one that has been made can seem unstable, most of all where that element is among its competing phases.", "r²SCAN can give a metal moments that are too large, or that the real one lacks, and can choose the wrong order."], "caution": "The crystal's structure or ground state is in some doubt; see the notes after the results.", "structure": {"cell": {"a": 3.283, "c": 16.633}, "sites": [["Sc", "1a", 0, 0, 0], ["Sc", "2g", 0, 0, 0.2036], ["Sc", "2g", 0, 0, 0.4097], ["Co", "1d", 0.5, 0.5, 0.5], ["Zn", "2h", 0.5, 0.5, 0.1015], ["Zn", "2h", 0.5, 0.5, 0.3064]], "relaxed_in": "r²SCAN", "starting_structure": "a calculated one from the Alexandria database"}, "values": {"anisotropy_constant_MJ_per_m3": -0.028, "anisotropy_energy_meV_per_magnetic_atom": -0.031, "easy_plane_at_right_angles_to": "c", "direction_is_clear_of_the_k_point_error": true, "orbital_moments_μB": {"spins along c": {"Sc3": -0.007, "Co": 0.048}, "spins along a": {"Sc3": -0.005, "Co": 0.051}}}, "ground_state": {"method": "r²SCAN", "program": "dft", "energy_above_hull_meV_per_atom": 3, "magnetic_order": "ferromagnetic", "kind_of_order_is_decided_in_this_method": false}, "notes_on_the_results": {"notes": ["Spin–orbit coupling is added to the collinear state by second variation. In r²SCAN the spin moments within atomic spheres are Sc2 −0.04, Sc3 −0.20, Co 1.44 μB.", "The spins lie in the plane at right angles to c. Along c they cost 0.0309 meV per magnetic atom more, so K = −0.0277 MJ/m³, to within about 0.0009 from the k-points and how they are summed.", "In meV per magnetic atom, the energy along a less that along c is made of −0.0232 from spin–orbit coupling in second variation with smearing, −0.0009 from removing the smearing and −0.0068 from the dipolar fields between the atoms (without a sample's shape). Half the change in each element's spin–orbit energy is Sc −0.0082, Co −0.0164, Zn +0.0016. That splits what two elements cause together equally between them, and would add up to the first part if second order were exact.", "Orbital moments are means over a site's atoms, projected on orthogonalised (Löwdin) atomic orbitals, in second variation, and positive where parallel to the atom's spin.", "The dipolar part is summed over the spin density of the run without spin–orbit coupling. It leaves out each atom's field on itself, taking an atom to be all the points that lie nearest to it. With touching spheres as the atoms, it would be −0.0062 meV per magnetic atom, in place of −0.0068.", "In its projected form, r²SCAN sees the spin density only along the direction that is being tested, so a tilt of the spins away from that direction has no exchange field.", "The finest k-mesh has 2,904 points. The directions' energies are summed on it by tetrahedra, which have no smearing but converge more slowly with the k-mesh. The density, the spin and orbital moments and the elements' shares have a Gaussian smearing of 0.1 eV. The PAW data and the cutoff, of 561 eV, are the defaults of the DFT code.", "The remaining notes are on the crystal's structure and ground state.", "The magnetic order is undecided, since the lowest states are too close to rank with confidence."]}, "run_times": {"this_property": ["r²SCAN single point (10 atoms, 363 k-points, spin-polarised): 27 s on 4 vCPUs (Intel Xeon).", "NumPy and SciPy, dipolar sum over the spin density: 5 s on 4 vCPUs (Intel Xeon).", "r²SCAN single point with force-theorem magnetic anisotropy, continued from the converged state (10 atoms, 363 k-points, 2,904-point k-mesh for the non-self-consistent bands, spin-polarised): 4.4 min on 4 vCPUs (Intel Xeon).", "Together these used 20 vCPU-minutes."]}}